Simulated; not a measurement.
{"formula": "Zr6Ni7Al16", "space_group": "Fm-3m", "property": "plasma frequency and Fermi velocity", "method": {"name": "r²SCAN", "program": "The DFT code and BoltzTraP2 26.3.1", "known_error": "In our tests on 28 metals, its plasma frequencies missed the measured ones by 13% in the median and were mostly too high, most of all in the magnets Fe and FeSn, at 1.7 and 2.6 times the measured."}, "notes": ["BoltzTraP2 interpolated the bands from 145 irreducible k-points. The sums over the Fermi surface are at 300 K, without spin–orbit coupling. The plasma frequency is Drude's, unscreened. All electrons are taken to have one mean free path λ, which isn't calculated. Correlations that make electrons heavier are left out."], "values": {"plasma_frequency_eV": 2.37, "rms_fermi_velocity_1e5_m_per_s": 2.68, "resistivity_times_mean_free_path_1e-16_ohm_m2": 28.3}, "structure": {"cell": {"a": 12.017}, "sites": [["Zr", "24e", 0.3081, 0, 0], ["Ni", "4a", 0, 0, 0], ["Ni", "24d", 0, 0.25, 0.25], ["Al", "32f", 0.1191, 0.1191, 0.1191], ["Al", "32f", 0.333, 0.333, 0.333]], "relaxed_in": "r²SCAN", "starting_structure": "a calculated one from the Materials Project"}, "ground_state": {"method": "r²SCAN", "program": "dft", "energy_above_hull_meV_per_atom": 0, "magnetic_order": "none"}, "run_times": {"this_property": ["r²SCAN single point with band energies, 7 runs (29 atoms, 5×5×5 k-mesh): from 7 s (bands at 29 k-points) to 47 s (bands at 320 k-points) on 16 vCPUs (AMD EPYC), summing to 3.0 min.", "BoltzTraP2, band interpolation and Boltzmann transport, 4 runs (29 atoms, 8 bands): from 3 s (16 irreducible k-points) to 4 s (145 irreducible k-points) on 4 vCPUs (AMD EPYC), summing to 14 s.", "Together these used 48 vCPU-minutes."]}}